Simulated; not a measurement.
{"series": "Ions by the loss of NMe2 from ZrF₃₋ₙ(NMe2)ₙ, in the gas", "what_changes": "the number of F ligands that NMe2 replaces, n", "about": "These values are gathered from the members' own records, and the series may have further members that aren't given here. A pair of members is compared in the methods that have both. The methods disagree on it if two put it in opposite orders, each by more than any stated margin, and it's otherwise too close to tell if one is within that margin. Signs are counted likewise. A percentage is null where the mean size is within the margin. Agreement between methods doesn't show that they're right.", "quantities": [{"quantity": "the threshold at 0 K of dissociative attachment, with the electron on what is lost, in eV", "methods_and_checks": ["A threshold is the least energy that an electron has to bring for the parts at rest, with no barrier or resonance calculated, and a negative one means that the step gives out energy. Single points in PySCF, in a triple-zeta basis with diffuse functions (quadruple zeta for CCSD(T)), on ωB97X-D3(BJ) structures, with a shared spin–orbit shift and, unless the value is vertical, zero-point energy. A member may never have been made. Each ion has the lowest form that any start reached. Other isomers weren't searched for, and may lie lower. Thresholds of attachment aren't checked against measurements."], "members": [{"member": "e⁻ + ZrF2(NMe2) → ZrF2 + NMe2⁻", "note": "The singlet of ZrF2 lies too close to its triplet to be sure of its spin.", "ωB97M-V": 3.65, "PBE0-D3(BJ)": 3.64, "r²SCAN-D4": 3.58, "B2GP-PLYP-D3(BJ)": 3.79, "CCSD(T)": 3.75}, {"member": "e⁻ + ZrF(NMe2)2 → ZrF(NMe2) + NMe2⁻", "note": "The methods disagree on the spin of ZrF(NMe2): the singlet is lower in ωB97M-V, by up to 0.04 eV. The relaxed ZrF(NMe2) is taken as the triplet in every method.", "ωB97M-V": 3.6, "PBE0-D3(BJ)": 3.54, "r²SCAN-D4": 3.45, "B2GP-PLYP-D3(BJ)": 3.71}, {"member": "e⁻ + Zr(NMe2)3 → Zr(NMe2)2 + NMe2⁻", "note": "The methods disagree on the spin of Zr(NMe2)2: the triplet is lower in r²SCAN-D4, by up to 0.03 eV. The relaxed Zr(NMe2)2 is taken as the singlet in every method. In ωB97M-V, Zr(NMe2)2 is a mixture of spins (⟨S²⟩ is 0.52, against 0.00 for a pure singlet), and no energy is corrected for that.", "ωB97M-V": 3.38, "PBE0-D3(BJ)": 3.4, "r²SCAN-D4": 3.31, "B2GP-PLYP-D3(BJ)": 3.55}], "agreement": {"margin": 0.05, "all methods": {"on_each_member's_sign": {"agree": 3, "disagree": 0}, "on_each_pair's_order": {"agree": 2, "disagree": 0, "too_close_to_tell": 1}}, "PBE0-D3(BJ) against ωB97M-V": {"on_each_member's_sign": {"agree": 3, "disagree": 0}, "on_each_pair's_order": {"agree": 2, "disagree": 0, "too_close_to_tell": 1}, "mean_difference": -0.0167, "mean_absolute_difference_as_percent_of_the_mean_size": 0.8, "mean_absolute_difference_in_changes_between_members_as_percent_of_their_mean_size": 29.6}, "r²SCAN-D4 against ωB97M-V": {"on_each_member's_sign": {"agree": 3, "disagree": 0}, "on_each_pair's_order": {"agree": 2, "disagree": 0, "too_close_to_tell": 1}, "mean_difference": -0.0967, "mean_absolute_difference_as_percent_of_the_mean_size": 2.7, "mean_absolute_difference_in_changes_between_members_as_percent_of_their_mean_size": 29.6}, "B2GP-PLYP-D3(BJ) against ωB97M-V": {"on_each_member's_sign": {"agree": 3, "disagree": 0}, "on_each_pair's_order": {"agree": 2, "disagree": 0, "too_close_to_tell": 1}, "mean_difference": 0.14, "mean_absolute_difference_as_percent_of_the_mean_size": 4.0, "mean_absolute_difference_in_changes_between_members_as_percent_of_their_mean_size": 22.2}}}, {"quantity": "the threshold at 0 K of dissociative ionisation, in eV", "methods_and_checks": ["A threshold is the least energy that an electron has to bring for the parts at rest, with no barrier or resonance calculated, and a negative one means that the step gives out energy. Single points in PySCF, in a triple-zeta basis with diffuse functions (quadruple zeta for CCSD(T)), on ωB97X-D3(BJ) structures, with a shared spin–orbit shift and, unless the value is vertical, zero-point energy. A member may never have been made. Each ion has the lowest form that any start reached. Other isomers weren't searched for, and may lie lower. The check that follows covers only the members that are marked as within it. On 16 measured thresholds of dissociative ionisation (of halomethanes, three hydrides and three carbonyls), ωB97M-V is off by a mean of 0.25 eV (2.1%), which passes the limit of 3% that was set beforehand, as do its trends."], "members": [{"member": "e⁻ + ZrF(NMe2)2 → ZrF(NMe2)⁺ + NMe2 + 2 e⁻", "ωB97M-V": 10.07, "PBE0-D3(BJ)": 10.02, "r²SCAN-D4": 9.91, "B2GP-PLYP-D3(BJ)": 10.18}, {"member": "e⁻ + Zr(NMe2)3 → Zr(NMe2)2⁺ + NMe2 + 2 e⁻", "ωB97M-V": 9.33, "PBE0-D3(BJ)": 9.2, "r²SCAN-D4": 9.14, "B2GP-PLYP-D3(BJ)": 9.34}], "agreement": {"margin": 0.05, "all methods": {"on_each_member's_sign": {"agree": 2, "disagree": 0}, "on_each_pair's_order": {"agree": 1, "disagree": 0}}, "PBE0-D3(BJ) against ωB97M-V": {"on_each_member's_sign": {"agree": 2, "disagree": 0}, "on_each_pair's_order": {"agree": 1, "disagree": 0}, "mean_difference": -0.09, "mean_absolute_difference_as_percent_of_the_mean_size": 0.9, "mean_absolute_difference_in_changes_between_members_as_percent_of_their_mean_size": 10.8}, "r²SCAN-D4 against ωB97M-V": {"on_each_member's_sign": {"agree": 2, "disagree": 0}, "on_each_pair's_order": {"agree": 1, "disagree": 0}, "mean_difference": -0.175, "mean_absolute_difference_as_percent_of_the_mean_size": 1.8, "mean_absolute_difference_in_changes_between_members_as_percent_of_their_mean_size": 4.1}, "B2GP-PLYP-D3(BJ) against ωB97M-V": {"on_each_member's_sign": {"agree": 2, "disagree": 0}, "on_each_pair's_order": {"agree": 1, "disagree": 0}, "mean_difference": 0.06, "mean_absolute_difference_as_percent_of_the_mean_size": 0.6, "mean_absolute_difference_in_changes_between_members_as_percent_of_their_mean_size": 13.5}}}, {"quantity": "the threshold at 0 K of dissociative attachment, with the electron on what remains, in eV", "methods_and_checks": ["A threshold is the least energy that an electron has to bring for the parts at rest, with no barrier or resonance calculated, and a negative one means that the step gives out energy. Single points in PySCF, in a triple-zeta basis with diffuse functions (quadruple zeta for CCSD(T)), on ωB97X-D3(BJ) structures, with a shared spin–orbit shift and, unless the value is vertical, zero-point energy. A member may never have been made. Each ion has the lowest form that any start reached. Other isomers weren't searched for, and may lie lower. Thresholds of attachment aren't checked against measurements."], "members": [{"member": "e⁻ + ZrF(NMe2)2 → ZrF(NMe2)⁻ + NMe2", "ωB97M-V": 3.3, "PBE0-D3(BJ)": 3.35, "r²SCAN-D4": 3.3, "B2GP-PLYP-D3(BJ)": 3.48}, {"member": "e⁻ + Zr(NMe2)3 → Zr(NMe2)2⁻ + NMe2", "note": "In the reference determinant of B2GP-PLYP-D3(BJ), Zr(NMe2)2⁻ is a mixture of spins (⟨S²⟩ is 0.98, against 0.75 for a pure doublet), which makes B2GP-PLYP-D3(BJ) less sure.", "ωB97M-V": 3.49, "PBE0-D3(BJ)": 3.48, "r²SCAN-D4": 3.4, "B2GP-PLYP-D3(BJ)": 3.69}], "agreement": {"margin": 0.05, "all methods": {"on_each_member's_sign": {"agree": 2, "disagree": 0}, "on_each_pair's_order": {"agree": 1, "disagree": 0}}, "PBE0-D3(BJ) against ωB97M-V": {"on_each_member's_sign": {"agree": 2, "disagree": 0}, "on_each_pair's_order": {"agree": 1, "disagree": 0}, "mean_difference": 0.02, "mean_absolute_difference_as_percent_of_the_mean_size": 0.9, "mean_absolute_difference_in_changes_between_members_as_percent_of_their_mean_size": 31.6}, "r²SCAN-D4 against ωB97M-V": {"on_each_member's_sign": {"agree": 2, "disagree": 0}, "on_each_pair's_order": {"agree": 1, "disagree": 0}, "mean_difference": -0.045, "mean_absolute_difference_as_percent_of_the_mean_size": 1.3, "mean_absolute_difference_in_changes_between_members_as_percent_of_their_mean_size": 47.4}, "B2GP-PLYP-D3(BJ) against ωB97M-V": {"on_each_member's_sign": {"agree": 2, "disagree": 0}, "on_each_pair's_order": {"agree": 1, "disagree": 0}, "mean_difference": 0.19, "mean_absolute_difference_as_percent_of_the_mean_size": 5.6, "mean_absolute_difference_in_changes_between_members_as_percent_of_their_mean_size": 10.5}}}]}